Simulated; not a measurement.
{"property": "hyperfine couplings of a paramagnetic defect, as ESR and ENDOR would see them", "host": "zinc-blende GaAs", "formula": "GaAs", "defect": "Sn on a site of Ga next to an interstitial H", "symbol": "Sn_Ga–H_i", "charge": 1, "spin_S": "1/2", "method": "Every coupling is calculated by DFT, and not measured, in the plane-wave PAW program VASP 6.6.1 (a patched build), with the tensors as in Szász, Hornos, Marsman and Gali (Phys. Rev. B 88, 075202). Each is under its method's name: the screened hybrid HSE06; DD-PBE0, an unscreened hybrid with a share of 1/ε∞ = 0.086 of exact exchange (with ε∞ from r²SCAN in our DFT code); the meta-GGA r²SCAN; or the GGA PBEsol. With less exact exchange a trapped carrier tends to spread further. The cell has 216 sites, on r²SCAN's lattice from our DFT code, with one mean-value k-point, a cutoff of 400 eV and the PAW files As_GW, Ga_GW, H and Sn_d_GW. The starting structure and the spin came from an earlier search over sites, shapes and spins, in r²SCAN and HSE06 in our DFT code. HSE06 relaxed it at that spin, aiming at forces under 0.05 eV/Å. Each method was then made self-consistent at that one structure and spin, from HSE06's orbitals. To show the one k-point's error, which is probably smaller in the hybrids, PBEsol was also run on a 2×2×2 Monkhorst–Pack mesh. It leaves out the frozen core's polarisation at As, Ga and Sn. No quadrupole coupling is given for Ga, as the field gradient there depends too much on the PAW file or on spin–orbit coupling. The calculation is scalar-relativistic, with no spin–orbit coupling, and so has no g shift and no orbital term. It has no vibrations either. Nuclear spins, moments and abundances are from EasySpin's table, after Stone (IAEA INDC(NDS)-0658 and 0650).", "lab_check": "For nuclei other than transition-metal guests' own, the method passed its check against 73 measured couplings of 45 centres: HSE06's median error in a coupling's size was 7%, with 65 within 30%. DD-PBE0's was 7%, r²SCAN's 10% and PBEsol's 19%. HSE06's median error in 16 measured quadrupole couplings' sizes was 8%, and 58 of 71 centres had the point group of their source's model. Signs weren't checked, and many of the measured values were read from abstracts or from others' tables. Another 8 measured centres have no finished calculation.", "known_error": "In tests in HSE06 on a few centres, the largest coupling of the atom with the most spin changed by up to 7% in a cell twice as large (5 centres, in SiC, AlN, Si₃N₄ and HfO₂), by up to 3% with a higher cutoff and finer grids (9 centres), and by under 1% when relaxed further (10). In the first two of those tests, weaker couplings changed by up to 11% and 6%. All of those were at the Γ point. For five more centres in smaller cells of InGaZnO₄, In₂O₃ and ZnO, three of them at a mean-value point, the higher cutoff and finer grids changed none by over 4%. In narrower gaps the spin reaches further, and the errors are larger: for Se⁺ in Si, in PBEsol, 512 sites on a mesh changed the nearest Si's coupling by about 20%, and a weaker one by over a factor of two. Each PAW file was tested on a few small radicals or free ions, against all-electron X2C in PySCF in the same functional, with the coupling's operator by our own code. Each isotope below has VASP's error in a for the worst test with s-like spin, and for the worst with pure p or d spin, whose a comes from polarisation alone, where there was such a test. Those errors are percentages of the all-electron HSE06 value, and a positive one lies on the side away from zero. With p or d spin, much of r²SCAN's and PBEsol's difference from HSE06 in a is this error in the core's treatment, so b and the atoms' spins compare the functionals more fairly. The field gradients weren't tested in that way. Quadrupole couplings of B, Zn, Ga, Ge and In may be somewhat off. Searching 61 defects again, with three times the random moves, found a lower state at 7 of their 183 stable charges (4%).", "definitions": "Couplings are for H = S·A·I, with the state's whole spin S, and include the sign of the isotope's magnetic moment. The isotropic part a is the contact term. The axial part b is half of the dipolar principal value of largest size, so an axial tensor has a + 2b along its axis and a − b across it. At g = 2, 28.0 MHz splits a line by 1 mT. Vzz is the electric field gradient's principal value of largest size, and η is |Vxx − Vyy|/|Vzz|. In the methods other than HSE06, b and Vzz are from the principal values whose axes lie nearest to HSE06's. An atom's spin is the net spin, in electrons, of all the space that is nearer to it than to any other atom, so a vacancy's is shared among its neighbours. The parts by angular momentum are those within its PAW sphere, which misses much of a diffuse orbital and can take in some of a neighbour's. Places are in Å from the defect's middle. They and the axes are in the Cartesian frame of the primitive cell below. A small v is a vacancy.", "notes": ["In the search this charge was never the lowest, at any Fermi level in the gap, so it would be seen only out of equilibrium, as after light or irradiation."], "structure_in_HSE06": {"in_words": "One Sn lies on a 4-fold site of Ga, with 4 As at 2.60 to 2.95 Å. One H lies between the sites, with 1 As at 1.56 Å. Those two atoms are 4.51 Å apart.", "atoms_as_element_x_y_z_spin": ["Sn -1.30 -1.31 -1.30 0.33", "H 1.30 1.31 1.30 0.14", "As 0.41 0.40 0.41 0.04", "As 0.17 -2.83 -2.82 0.07", "As -2.82 -2.83 0.17 0.07", "As -2.82 0.17 -2.82 0.07", "As 2.98 2.97 0.08 0.00", "As 0.08 2.97 2.98 0.00", "As 2.98 0.07 2.98 0.00", "Ga 1.60 1.59 -1.41 0.01", "Ga -1.41 1.59 1.60 0.01", "Ga 1.60 -1.42 1.60 0.01", "Ga 1.51 4.34 1.51 0.00", "Ga 4.35 1.50 1.51 0.00", "Ga 1.51 1.50 4.35 0.00"]}, "spin_on_all_atoms_by_element": {"HSE06": {"As": 0.4, "Ga": 0.14, "H": 0.14, "Sn": 0.33}, "DD-PBE0": {"As": 0.44, "Ga": 0.15, "H": 0.12, "Sn": 0.29}, "r²SCAN": {"As": 0.41, "Ga": 0.14, "H": 0.14, "Sn": 0.31}, "PBEsol": {"As": 0.48, "Ga": 0.16, "H": 0.1, "Sn": 0.25}, "PBEsol on the mesh": {"As": 0.46, "Ga": 0.17, "H": 0.11, "Sn": 0.26}}, "isotopes": {"¹¹⁹Sn": {"I": "1/2", "γ/2π_MHz/T": -15.966, "natural_abundance_percent": 8.59, "tests_on_radicals": {"with s-like spin": {"all_electron_a_in_HSE06_MHz": -4108, "VASP's_error_percent": {"HSE06": -2, "r²SCAN": -3, "PBEsol": 4}}, "with pure p spin": {"all_electron_a_in_HSE06_MHz": -1134, "VASP's_error_percent": {"HSE06": -9, "r²SCAN": -22, "PBEsol": 8}}, "VASP's_error_in_b_in_HSE06_percent": 0}}, "¹H": {"I": "1/2", "γ/2π_MHz/T": 42.577, "natural_abundance_percent": 99.9885, "tests_on_radicals": {"with s-like spin": {"all_electron_a_in_HSE06_MHz": 1440, "VASP's_error_percent": {"HSE06": 0, "r²SCAN": 1, "PBEsol": 0}}}}, "⁷⁵As": {"I": "3/2", "γ/2π_MHz/T": 7.315, "Q_barn": 0.314, "natural_abundance_percent": 100.0, "tests_on_radicals": {"with s-like spin": {"all_electron_a_in_HSE06_MHz": 1127, "VASP's_error_percent": {"HSE06": 2, "r²SCAN": -3, "PBEsol": 3}}, "with pure p spin": {"all_electron_a_in_HSE06_MHz": -25.0, "VASP's_error_percent": {"HSE06": 43, "r²SCAN": 218, "PBEsol": -30}}, "VASP's_error_in_b_in_HSE06_percent": 1}}, "⁶⁹Ga": {"I": "3/2", "γ/2π_MHz/T": 10.248, "Q_barn": 0.171, "natural_abundance_percent": 60.108, "tests_on_radicals": {"with s-like spin": {"all_electron_a_in_HSE06_MHz": 1783, "VASP's_error_percent": {"HSE06": 1, "r²SCAN": -4, "PBEsol": 1}}, "with pure p spin": {"all_electron_a_in_HSE06_MHz": -310, "VASP's_error_percent": {"HSE06": 6, "r²SCAN": 39, "PBEsol": 2}}, "VASP's_error_in_b_in_HSE06_percent": 3}}}, "about_the_shells": "No symmetry was imposed on the runs. The approximate point group has those of the crystal's operations that keep the nearby atoms within 0.07 Å (0.2 Å in a flexible network, if its bonds match), and the main spins and their couplings within 15%, in HSE06 or on a mesh if one was run. Spins and tensors are averaged over it, since the supercell and its k-point often have less symmetry than the defect. Where they split like nuclei by more than that, the group found is too low. A shell is the nuclei of one element that lie about as far from the defect's middle and whose principal values match within about 5% of the largest, by symmetry or by chance. Its values are their mean, and its place, neighbours and axis are those of one of them. Only the defect's own atoms, those with the most spin and the most strongly coupled are given, and none that lies nearly as close to the defect's image in the next cell. The values are for one frozen structure, whose spin can be gathered on fewer atoms than ESR finds. A real centre that hops or tunnels between like distortions shows their average, and one on another of the host's sites may differ.", "approximate_point_group": "C3v", "shells": [{"nucleus": "¹¹⁹Sn", "count": 1, "role": "the defect's own and the one with the most spin in HSE06", "place_Å": "-1.30 -1.31 -1.30", "neighbours": "4 As at 2.60 to 2.95 Å", "spin_on_each_atom": {"HSE06": 0.33, "DD-PBE0": 0.293, "r²SCAN": 0.31, "PBEsol": 0.253, "PBEsol on the mesh": 0.26}, "spin_in_its_sphere_in_HSE06": {"s": 0.09, "p": 0.157, "f": 0.001}, "isotropic_a_MHz": {"HSE06": -4068, "DD-PBE0": -3633, "r²SCAN": -3991, "PBEsol": -3319, "PBEsol on the mesh": -3479}, "axial_b_MHz": {"HSE06": -290, "DD-PBE0": -256, "r²SCAN": -273, "PBEsol": -214, "PBEsol on the mesh": -220}, "principal_values_in_HSE06_MHz": [-4648, -3778, -3778], "axis_of_b_in_HSE06": "0.58 0.58 0.58"}, {"nucleus": "¹H", "count": 1, "role": "the defect's own", "place_Å": "1.30 1.31 1.30", "from_the_nearest_atom_with_the_most_spin_Å": 4.51, "neighbours": "1 As at 1.56 Å", "spin_on_each_atom": {"HSE06": 0.137, "DD-PBE0": 0.122, "r²SCAN": 0.138, "PBEsol": 0.105, "PBEsol on the mesh": 0.112}, "spin_in_its_sphere_in_HSE06": {"s": 0.075, "p": -0.001}, "isotropic_a_MHz": {"HSE06": 289, "DD-PBE0": 252, "r²SCAN": 307, "PBEsol": 202, "PBEsol on the mesh": 218}, "axial_b_MHz": {"HSE06": -0.48, "DD-PBE0": -0.29, "r²SCAN": -0.47, "PBEsol": -0.03, "PBEsol on the mesh": 0.05}, "principal_values_in_HSE06_MHz": [289, 289, 288]}, {"nucleus": "⁷⁵As", "count": 1, "place_Å": "0.41 0.40 0.41", "from_the_nearest_atom_with_the_most_spin_Å": 2.95, "neighbours": "1 H at 1.56 Å, 3 Ga at 2.48 Å and 1 Sn at 2.95 Å", "spin_on_each_atom": {"HSE06": 0.042, "DD-PBE0": 0.046, "r²SCAN": 0.034, "PBEsol": 0.047, "PBEsol on the mesh": 0.047}, "spin_in_its_sphere_in_HSE06": {"s": 0.017, "p": -0.024, "d": 0.019}, "isotropic_a_MHz": {"HSE06": 421, "DD-PBE0": 390, "r²SCAN": 430, "PBEsol": 346, "PBEsol on the mesh": 332}, "axial_b_MHz": {"HSE06": -16.8, "DD-PBE0": -11.1, "r²SCAN": -18.2, "PBEsol": -6.18, "PBEsol on the mesh": -6.07}, "principal_values_in_HSE06_MHz": [438, 438, 387], "axis_of_b_in_HSE06": "0.58 0.58 0.58", "quadrupole_coupling_eQVzz/h_MHz": {"HSE06": 79.8, "DD-PBE0": 73.4, "r²SCAN": 78.0, "PBEsol": 60.7, "PBEsol on the mesh": 63.7}, "η_in_HSE06": 0.0}, {"nucleus": "⁷⁵As", "count": 3, "place_Å": "-2.82 0.17 -2.82", "from_the_nearest_atom_with_the_most_spin_Å": 2.6, "neighbours": "3 Ga at 2.47 Å and 1 Sn at 2.60 Å", "spin_on_each_atom": {"HSE06": 0.073, "DD-PBE0": 0.072, "r²SCAN": 0.071, "PBEsol": 0.068, "PBEsol on the mesh": 0.069}, "spin_in_its_sphere_in_HSE06": {"s": 0.002, "p": 0.037, "d": 0.001}, "isotropic_a_MHz": {"HSE06": 28.4, "DD-PBE0": 22.5, "r²SCAN": 32.5, "PBEsol": 24.9, "PBEsol on the mesh": 26.9}, "axial_b_MHz": {"HSE06": 27.1, "DD-PBE0": 26.7, "r²SCAN": 27.4, "PBEsol": 24.8, "PBEsol on the mesh": 25.1}, "principal_values_in_HSE06_MHz": [82.7, 3.56, -1.11], "axis_of_b_in_HSE06": "0.69 -0.21 0.69", "quadrupole_coupling_eQVzz/h_MHz": {"HSE06": 66.1, "DD-PBE0": 59.2, "r²SCAN": 59.9, "PBEsol": 52.3, "PBEsol on the mesh": 53.6}, "η_in_HSE06": 0.04}, {"nucleus": "⁶⁹Ga", "count": 3, "place_Å": "1.60 1.59 -1.41", "from_the_nearest_atom_with_the_most_spin_Å": 4.1, "neighbours": "4 As at 2.44 to 2.48 Å and 1 H at 2.74 Å", "spin_on_each_atom": {"HSE06": 0.013, "DD-PBE0": 0.011, "r²SCAN": 0.013, "PBEsol": 0.01, "PBEsol on the mesh": 0.011}, "spin_in_its_sphere_in_HSE06": {"s": 0.004, "p": 0.007, "d": 0.001}, "isotropic_a_MHz": {"HSE06": 67.0, "DD-PBE0": 61.3, "r²SCAN": 65.3, "PBEsol": 55.4, "PBEsol on the mesh": 68.9}, "axial_b_MHz": {"HSE06": 3.18, "DD-PBE0": 2.65, "r²SCAN": 3.34, "PBEsol": 2.01, "PBEsol on the mesh": 2.35}, "principal_values_in_HSE06_MHz": [73.4, 63.9, 63.8], "axis_of_b_in_HSE06": "-0.44 -0.44 0.78"}, {"nucleus": "⁶⁹Ga", "count": 3, "place_Å": "-4.19 -4.20 -1.35", "from_the_nearest_atom_with_the_most_spin_Å": 4.09, "neighbours": "4 As at 2.45 to 2.47 Å", "spin_on_each_atom": {"HSE06": 0.018, "DD-PBE0": 0.019, "r²SCAN": 0.018, "PBEsol": 0.019, "PBEsol on the mesh": 0.019}, "spin_in_its_sphere_in_HSE06": {"s": 0.002, "p": 0.011, "d": 0.004}, "isotropic_a_MHz": {"HSE06": 23.0, "DD-PBE0": 19.6, "r²SCAN": 21.3, "PBEsol": 19.5, "PBEsol on the mesh": 21.7}, "axial_b_MHz": {"HSE06": 5.7, "DD-PBE0": 5.73, "r²SCAN": 5.94, "PBEsol": 5.41, "PBEsol on the mesh": 5.36}, "principal_values_in_HSE06_MHz": [34.4, 17.8, 16.8], "axis_of_b_in_HSE06": "0.54 0.54 0.64"}, {"nucleus": "⁷⁵As", "count": 3, "place_Å": "-5.59 0.10 -5.59", "from_the_nearest_atom_with_the_most_spin_Å": 6.22, "neighbours": "4 Ga at 2.45 Å", "spin_on_each_atom": {"HSE06": 0.019, "DD-PBE0": 0.02, "r²SCAN": 0.02, "PBEsol": 0.02, "PBEsol on the mesh": 0.02}, "spin_in_its_sphere_in_HSE06": {"s": 0.001, "p": 0.01}, "isotropic_a_MHz": {"HSE06": 20.3, "DD-PBE0": 17.7, "r²SCAN": 21.6, "PBEsol": 18.1, "PBEsol on the mesh": 19.4}, "axial_b_MHz": {"HSE06": 6.94, "DD-PBE0": 7.42, "r²SCAN": 7.51, "PBEsol": 7.47, "PBEsol on the mesh": 7.4}, "principal_values_in_HSE06_MHz": [34.2, 13.8, 13.0], "axis_of_b_in_HSE06": "0.65 -0.39 0.65", "quadrupole_coupling_eQVzz/h_MHz": {"HSE06": 7.86, "DD-PBE0": 7.44, "r²SCAN": 7.36, "PBEsol": 6.38, "PBEsol on the mesh": 5.9}, "η_in_HSE06": 0.5}, {"nucleus": "⁶⁹Ga", "count": 3, "place_Å": "1.51 1.50 4.35", "from_the_nearest_atom_with_the_most_spin_Å": 6.91, "neighbours": "4 As at 2.45 to 2.47 Å", "spin_on_each_atom": {"HSE06": 0.002, "DD-PBE0": 0.002, "r²SCAN": 0.002, "PBEsol": 0.003, "PBEsol on the mesh": 0.003}, "spin_in_its_sphere_in_HSE06": {"s": 0.001, "d": 0.001}, "isotropic_a_MHz": {"HSE06": 13.5, "DD-PBE0": 13.3, "r²SCAN": 14.7, "PBEsol": 12.9, "PBEsol on the mesh": 14.3}, "axial_b_MHz": {"HSE06": 0.47, "DD-PBE0": 0.53, "r²SCAN": 0.47, "PBEsol": 0.61, "PBEsol on the mesh": 0.6}, "principal_values_in_HSE06_MHz": [14.5, 13.3, 12.8], "axis_of_b_in_HSE06": "-0.04 -0.04 1.00"}], "agreement_between_methods": {"about": "Each is against HSE06. The overlap is 1 − Σ|s − s′|/Σ(|s| + |s′|) over all atoms, and is 1 where their spins are the same. The counts and the mean are over the shells above that have a principal value of 5 MHz or more in HSE06, and the mean is of the changes' sizes, in the principal value whose axis lies nearest to that of HSE06's largest.", "DD-PBE0": {"overlap_of_the_atoms'_spins": 0.94, "shells_with_the_same_sign_of_a": "8 of 8", "same_strongest_shell": true, "mean_change_in_the_largest_principal_value_percent": 8}, "r²SCAN": {"overlap_of_the_atoms'_spins": 0.96, "shells_with_the_same_sign_of_a": "8 of 8", "same_strongest_shell": true, "mean_change_in_the_largest_principal_value_percent": 5}, "PBEsol": {"overlap_of_the_atoms'_spins": 0.87, "shells_with_the_same_sign_of_a": "8 of 8", "same_strongest_shell": true, "mean_change_in_the_largest_principal_value_percent": 15}}, "host_crystal": {"space_group": "F-43m", "primitive_cell_Å": ["2.8340 -2.8341 0.0000", "-2.8340 0.0000 -2.8340", "2.8340 2.8341 0.0000"], "supercell_matrix": [[3, 6, 3], [3, 0, 3], [3, 0, -3]], "nearest_image_Å": 17}, "run_times": ["a rough start in PBEsol or PBEsol+U, an HSE06 relaxation, and the couplings in HSE06 and then in the three other methods, and in PBEsol on a mesh, in VASP (217 atoms): 7,594 s on 32 vCPUs (Intel Xeon)."]}